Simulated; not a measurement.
{"formula": "Pt2Ga", "space_group": "P6_3/mmc", "property": "Bader charges", "method": {"name": "r²SCAN, with Bader's analysis of the density", "program": "our DFT code", "known_error": "In our tests on over 100 crystals, our DFT code's and VASP's mean charges of an element differed by 0.01 e in the median, and by about 0.3 e at most, in perchlorates, where our DFT code's match a calculation with all the electrons."}, "notes": ["Sites are numbered by element in the order of the structure's list, and are given only where an element's atoms differ by 0.05 e or more.", "A Bader charge is not an oxidation state: in a salt it's usually smaller, and in an alloy it also counts how the atoms share the space.", "Our own script averages the atoms' charges, and gives any maximum of the density on a bond between two like atoms of a non-metal or metalloid to those atoms.", "Electrons between the atoms, as in an electride, count as an atom's unless the density has a maximum there.", "The values leave out spin–orbit coupling."], "caution": "The crystal's structure or ground state is in some doubt; see the notes after the results.", "structure": {"cell": {"a": 4.305, "c": 5.61}, "sites": [["Pt", "2a", 0, 0, 0], ["Pt", "2c", "1/3", "2/3", 0.25], ["Ga", "2d", "1/3", "2/3", 0.75]], "relaxed_in": "r²SCAN", "starting_structure": "a calculated one from the Alexandria database"}, "values": {"mean_charges_e": {"Pt": -0.48, "Ga": 0.96}, "charges_of_unlike_sites_e": {"Pt1": -0.32, "Pt2": -0.64}, "mean_basin_volumes_Å3": {"Pt": 17.4, "Ga": 10.2}}, "ground_state": {"method": "r²SCAN", "program": "our DFT code", "energy_above_hull_meV_per_atom": 47, "magnetic_order": "none"}, "notes_on_the_results": {"notes": ["The remaining notes are on the crystal's structure and ground state.", "The crystal lies 47 meV per atom above another structure of this formula, one built by analogy with a form of Pt₂Al, in space group Pnma.", "Another structure of this formula, a measured one (COD 1523391) in space group Pmma, lies 44 meV per atom below the crystal."]}, "run_times": {"this_property": ["Our DFT code, r²SCAN single point with Bader charges (6 atoms, 1,296 k-points): 13 s on 4 vCPUs (Intel Xeon)."]}}